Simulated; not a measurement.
{"material": "amorphous Ta₀.₈Ca₀.₂O₁.₆N₀.₄ on GaN", "family": "amorphous insulators on GaN and silicon carbide", "design": {"channel": "GaN", "host": "Ta", "guest": "Ca", "share": 0.2, "nitrogen": 0.2}, "what": "one cell of amorphous Ta₀.₈Ca₀.₂O₁.₆N₀.₄", "formula": "Ca7Ta28N14O56", "method": "Quenched from the melt with the learned potential PET-MAD, which also gave the vibrations, and relaxed with its cell in r²SCAN (our DFT code). The gap with vibrations is from one snapshot, so its difference from the gap at rest is noisy. A gap is at Γ. It passes over one filled level for every 20 anions, and up to as many empty ones that are spread over fewer than ten atoms. The optical permittivity is from r²SCAN in VASP.", "check_against_measurements": {"summary": "Barriers for holes were compared with 18 photoemission values from three groups, mostly of simple oxides on GaN. A change of insulator within one group's values was 0.63 eV off, against 1.03 eV for predicting no change, but among the metal oxides alone it was hardly better than predicting no change. Barriers for electrons failed the same check (1.6 eV off, no better than no change), and oxynitrides, the interface's own dipole and the other properties are unchecked.", "properties": {"barrier for holes": {"bar": "missed, with an error in a change of 0.63 eV, where 0.5 was allowed and predicting no change gives 1.03", "least_change_taken_as_resolved": "0.65 eV"}}, "failed": {"barrier for electrons": "an error in a change of 1.63 eV, against a bar of 0.50 and 1.60 for predicting no change"}}, "known_limit": "Against 12 measured cases on GaN and SiC, ten of this method's conduction edges were within about 0.8 eV, as often high as low. MgO's was about 3 eV too low, and that of an oxide of Al and Ti 1.5 eV too high. So a change in the barrier for electrons between insulators was no better than predicting none.", "caveats": ["By our own rule, a cell is partly crystallised if its cations' strongest Bragg peak is over half a perfect crystal's. Glassy ones have 0.15 to 0.4 of it, and some lie between.", "The hybrid's gaps of these glasses can miss those of real films by about 2 eV either way. Silica's is 9.9 eV against a measured 8.9 (Afanas'ev and Stesmans, 2000), and MgO's barriers on GaN are 2.3 eV for holes and 0.1 for electrons, against a measured 1.2 and 2.8 (Supardan and colleagues, 2019)."], "quench_ps": 13.8, "partly_crystallised": false, "density_g_cm3": 6.816, "optical_permittivity_zz": 4.476, "gap_ev": {"r2scan": 3.276, "hse06": 4.16, "dielectric_dependent_pbe0": 4.695, "dielectric_dependent_pbe0_with_vibrations": 4.402}, "cations": {"Ca": {"anions_around": 5.714, "median_bond_angstrom": 2.408}, "Ta": {"anions_around": 5.964, "median_bond_angstrom": 2.03}}, "largest_force_left_ev_angstrom": 0.101, "structure_from_learned_potential": {"lattice_angstrom": [[11.688, 0.0, 0.0], [0.0, 11.688, 0.0], [0.0, 0.0, 11.688]], "sites_fractional": [["O", 0.263, 0.3979, 0.7859], ["O", 0.0941, 0.695, 0.5697], ["O", 0.2986, 0.0436, 0.0093], ["O", 0.41, 0.6339, 0.5389], ["O", 0.2518, 0.6045, 0.7019], ["O", 0.6852, 0.2578, 0.2346], ["Ta", 0.3814, 0.2907, 0.8545], ["Ta", 0.7088, 0.2516, 0.5275], ["Ta", 0.315, 0.5693, 0.8467], ["Ta", 0.7206, 0.7755, 0.4921], ["Ta", 0.2303, 0.6286, 0.5432], ["Ca", 0.5423, 0.485, 0.5177], ["Ta", 0.7997, 0.0379, 0.6811], ["N", 0.5647, 0.2876, 0.4579], ["O", 0.9386, 0.3855, 0.5455], ["O", 0.0572, 0.318, 0.717], ["Ta", 0.5205, 0.2557, 0.3065], ["N", 0.9504, 0.2945, 0.3113], ["O", 0.6378, 0.3965, 0.9919], ["Ta", 0.8905, 0.3681, 0.7171], ["O", 0.5094, 0.1032, 0.2742], ["O", 0.8055, 0.1247, 0.0263], ["Ta", 0.8679, 0.2491, 0.9659], ["Ca", 0.717, 0.0625, 0.1866], ["O", 0.6913, 0.0362, 0.8094], ["O", 0.9456, 0.76, 0.8913], ["N", 0.2744, 0.7653, 0.4321], ["O", 0.8686, 0.1921, 0.6684], ["O", 0.9241, 0.8468, 0.123], ["O", 0.0505, 0.8097, 0.2934], ["Ta", 0.4944, 0.4246, 0.053], ["Ta", 0.9678, 0.1203, 0.4027], ["O", 0.5787, 0.0242, 0.0572], ["Ta", 0.5349, 0.1183, 0.7368], ["O", 0.7609, 0.9095, 0.9863], ["O", 0.6887, 0.5997, 0.4664], ["N", 0.2796, 0.6561, 0.9997], ["O", 0.356, 0.3079, 0.3294], ["Ta", 0.829, 0.5272, 0.522], ["O", 0.1293, 0.3787, 0.0372], ["O", 0.197, 0.6314, 0.2241], ["N", 0.051, 0.9894, 0.0206], ["O", 0.3176, 0.4675, 0.136], ["Ta", 0.7989, 0.3719, 0.2547], ["O", 0.5507, 0.5038, 0.7064], ["O", 0.7657, 0.908, 0.5898], ["O", 0.5597, 0.8008, 0.4337], ["Ca", 0.8425, 0.5339, 0.9997], ["N", 0.896, 0.344, 0.0981], ["O", 0.0867, 0.031, 0.3418], ["Ca", 0.4098, 0.986, 0.1503], ["O", 0.6332, 0.7251, 0.6437], ["O", 0.1515, 0.5291, 0.9011], ["Ta", 0.4157, 0.7123, 0.0772], ["N", 0.5482, 0.26, 0.8184], ["O", 0.9604, 0.4263, 0.8691], ["O", 0.42, 0.5546, 0.3406], ["N", 0.2018, 0.484, 0.4571], ["N", 0.3898, 0.7708, 0.2311], ["O", 0.1333, 0.1708, 0.1535], ["Ta", 0.6037, 0.9345, 0.9298], ["N", 0.129, 0.4195, 0.2575], ["O", 0.4721, 0.8428, 0.011], ["O", 0.4884, 0.9867, 0.8203], ["O", 0.9067, 0.0521, 0.2483], ["O", 0.8888, 0.5336, 0.6848], ["Ta", 0.9162, 0.8986, 0.9541], ["Ta", 0.4322, 0.7138, 0.396], ["Ta", 0.1625, 0.1098, 0.0047], ["Ta", 0.0539, 0.3974, 0.4234], ["N", 0.7304, 0.3886, 0.636], ["O", 0.7792, 0.8053, 0.352], ["Ca", 0.0698, 0.1438, 0.6508], ["Ta", 0.589, 0.6607, 0.7765], ["O", 0.3808, 0.1733, 0.7214], ["Ta", 0.0307, 0.9515, 0.1961], ["O", 0.0212, 0.2103, 0.9222], ["Ta", 0.6397, 0.4032, 0.8089], ["O", 0.9083, 0.9795, 0.7953], ["O", 0.2203, 0.2192, 0.8834], ["O", 0.5205, 0.3901, 0.2083], ["Ca", 0.9632, 0.7135, 0.703], ["O", 0.9552, 0.0394, 0.5407], ["O", 0.9485, 0.5319, 0.399], ["Ta", 0.2127, 0.782, 0.279], ["N", 0.782, 0.3162, 0.8405], ["O", 0.413, 0.2765, 0.0131], ["O", 0.5201, 0.592, 0.0726], ["O", 0.6996, 0.5596, 0.8536], ["O", 0.6326, 0.7809, 0.8732], ["O", 0.7869, 0.5189, 0.1971], ["Ta", 0.1162, 0.3639, 0.8639], ["O", 0.8015, 0.1632, 0.4279], ["O", 0.0796, 0.2336, 0.4734], ["O", 0.8579, 0.6917, 0.5432], ["Ta", 0.2965, 0.4511, 0.2995], ["Ta", 0.045, 0.3075, 0.1727], ["Ca", 0.9026, 0.6838, 0.2564], ["N", 0.4323, 0.4553, 0.8908], ["N", 0.649, 0.1216, 0.6151], ["O", 0.4313, 0.6807, 0.8185], ["O", 0.0127, 0.593, 0.0915], ["O", 0.2066, 0.919, 0.1898], ["O", 0.7612, 0.4, 0.4111], ["Ta", 0.1618, 0.547, 0.0767]]}, "structure_after_r2scan": {"lattice_angstrom": [[11.896, -0.306, 0.189], [-0.306, 11.541, -0.182], [0.189, -0.182, 11.439]], "sites_fractional": [["O", 0.2719, 0.3758, 0.7797], ["O", 0.1166, 0.7213, 0.61], ["O", 0.2939, 0.0272, 0.9815], ["O", 0.4063, 0.6618, 0.5319], ["O", 0.2775, 0.5912, 0.6954], ["O", 0.67, 0.2538, 0.2399], ["Ta", 0.3844, 0.2705, 0.8397], ["Ta", 0.7036, 0.2605, 0.5167], ["Ta", 0.32, 0.5526, 0.8421], ["Ta", 0.7217, 0.7686, 0.4933], ["Ta", 0.2348, 0.6481, 0.5456], ["Ca", 0.5165, 0.4958, 0.5156], ["Ta", 0.8137, 0.0328, 0.6839], ["N", 0.5568, 0.2848, 0.4728], ["O", 0.9212, 0.3563, 0.5389], ["O", 0.0607, 0.3103, 0.7058], ["Ta", 0.5075, 0.2599, 0.3136], ["N", 0.9401, 0.3057, 0.3083], ["O", 0.6257, 0.4127, 0.9893], ["Ta", 0.8975, 0.3679, 0.7168], ["O", 0.4537, 0.1156, 0.2856], ["O", 0.735, 0.1448, 0.9906], ["Ta", 0.8471, 0.2411, 0.9364], ["Ca", 0.7487, 0.0717, 0.1841], ["O", 0.6875, 0.0033, 0.7941], ["O", 0.9189, 0.7271, 0.9154], ["N", 0.2747, 0.7744, 0.4224], ["O", 0.8771, 0.1816, 0.7687], ["O", 0.9176, 0.8585, 0.1419], ["O", 0.0605, 0.7989, 0.2795], ["Ta", 0.4804, 0.43, 0.0499], ["Ta", 0.9511, 0.145, 0.4014], ["O", 0.5931, 0.9904, 0.1208], ["Ta", 0.5579, 0.1132, 0.7452], ["O", 0.7777, 0.9394, 0.0083], ["O", 0.6843, 0.5906, 0.4787], ["N", 0.2763, 0.6475, 0.9971], ["O", 0.3575, 0.3323, 0.3553], ["Ta", 0.8199, 0.5189, 0.531], ["O", 0.1268, 0.3628, 0.0392], ["O", 0.2012, 0.6181, 0.2286], ["N", 0.0572, 0.9606, 0.0086], ["O", 0.3172, 0.4583, 0.1319], ["Ta", 0.7951, 0.367, 0.2397], ["O", 0.5584, 0.5282, 0.7007], ["O", 0.7828, 0.91, 0.5752], ["O", 0.5742, 0.7934, 0.4143], ["Ca", 0.8477, 0.5352, 0.9812], ["N", 0.8845, 0.318, 0.0933], ["O", 0.0293, 0.0085, 0.364], ["Ca", 0.3979, 0.9995, 0.136], ["O", 0.6191, 0.7612, 0.6495], ["O", 0.1617, 0.5053, 0.8973], ["Ta", 0.4168, 0.7206, 0.0497], ["N", 0.5522, 0.271, 0.792], ["O", 0.9703, 0.4039, 0.8736], ["O", 0.4236, 0.5655, 0.3297], ["N", 0.1917, 0.5058, 0.4526], ["N", 0.3869, 0.7782, 0.2123], ["O", 0.1488, 0.1536, 0.1402], ["Ta", 0.6173, 0.9546, 0.9633], ["N", 0.1285, 0.3942, 0.2549], ["O", 0.4635, 0.8652, 0.9939], ["O", 0.5199, 0.0636, 0.9009], ["O", 0.9478, 0.1066, 0.2084], ["O", 0.9151, 0.528, 0.6843], ["Ta", 0.9145, 0.8817, 0.9579], ["Ta", 0.4352, 0.724, 0.3763], ["Ta", 0.1619, 0.0908, 0.9856], ["Ta", 0.0484, 0.406, 0.4159], ["N", 0.7342, 0.3898, 0.6391], ["O", 0.7968, 0.7875, 0.3564], ["Ca", 0.1159, 0.1511, 0.6213], ["Ta", 0.5949, 0.6839, 0.7842], ["O", 0.4007, 0.1305, 0.7209], ["Ta", 0.0412, 0.9512, 0.1987], ["O", 0.0185, 0.1998, 0.9485], ["Ta", 0.6311, 0.425, 0.8101], ["O", 0.9067, 0.9353, 0.794], ["O", 0.2099, 0.1904, 0.8485], ["O", 0.5112, 0.3787, 0.1984], ["Ca", 0.9569, 0.7281, 0.7137], ["O", 0.9389, 0.0942, 0.5657], ["O", 0.9482, 0.5354, 0.4143], ["Ta", 0.2201, 0.7811, 0.2692], ["N", 0.7778, 0.3608, 0.851], ["O", 0.3992, 0.2673, 0.9995], ["O", 0.5105, 0.598, 0.0716], ["O", 0.704, 0.586, 0.8474], ["O", 0.6388, 0.7996, 0.8961], ["O", 0.7913, 0.5159, 0.1899], ["Ta", 0.1177, 0.3385, 0.8613], ["O", 0.7902, 0.1518, 0.4061], ["O", 0.0856, 0.241, 0.4533], ["O", 0.8416, 0.6861, 0.5701], ["Ta", 0.2838, 0.4556, 0.2992], ["Ta", 0.0282, 0.2708, 0.1571], ["Ca", 0.9099, 0.6764, 0.2503], ["N", 0.4415, 0.4454, 0.8761], ["N", 0.6866, 0.1316, 0.6248], ["O", 0.4419, 0.6776, 0.851], ["O", 0.0185, 0.5812, 0.092], ["O", 0.2078, 0.9325, 0.1985], ["O", 0.7597, 0.399, 0.4068], ["Ta", 0.1609, 0.5321, 0.0785]]}, "run_times": ["r²SCAN and HSE06 on the channel's crystal in our DFT code (4 atoms): 11 s on 16 vCPUs (Intel Xeon).", "melt, quench and vibrations of the glass with PET-MAD, 6 runs (105 atoms): 1,223 to 2,577 s each on 4 vCPUs (AMD EPYC, Intel Xeon).", "r²SCAN relaxation of the glass in our DFT code, 6 runs (105 atoms): 438 to 1,226 s each on 16 vCPUs (Intel Xeon).", "levels of the glass in our DFT code, once with HSE06 and twice with dielectric-dependent PBE0, 6 runs (105 atoms): 366 to 1,167 s each on 16 vCPUs (Intel Xeon).", "melt and quench of the insulator on the channel with PET-MAD, 10 runs (281 atoms): 784 to 1,726 s each on 16 vCPUs (AMD EPYC, Intel Xeon).", "r²SCAN relaxation of the stack in our DFT code, 10 runs (371 atoms): 532 to 1,180 s each on 16 vCPUs (Intel Xeon)."]}